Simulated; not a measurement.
{"formula": "K3TlF4", "space_group": "Amm2", "property": "Bader charges", "method": {"name": "r²SCAN, with Bader's analysis of the density", "program": "our DFT code", "known_error": "In our tests on over 100 crystals, our DFT code's and VASP's mean charges of an element differed by 0.01 e in the median, and by about 0.3 e at most, in perchlorates, where our DFT code's match a calculation with all the electrons."}, "notes": ["A Bader charge is not an oxidation state: in a salt it's usually smaller, and in an alloy it also counts how the atoms share the space.", "Our own script averages the atoms' charges, and gives any maximum of the density on a bond between two like atoms of a non-metal or metalloid to those atoms.", "The values leave out spin–orbit coupling.", "The remaining notes are on the crystal's structure and ground state.", "Without spin–orbit coupling, the gap in r²SCAN of a halide of Tl or Pb is typically about 10% too narrow.", "With spin–orbit coupling a gap in r²SCAN is usually too narrow, so it needn't be nearer the real one than the gap without."], "values": {"mean_charges_e": {"K": 0.87, "Tl": 0.81, "F": -0.86}, "mean_basin_volumes_Å3": {"K": 19.7, "Tl": 28.6, "F": 17.3}}, "structure": {"cell": {"a": 5.379, "b": 7.663, "c": 7.616}, "sites": [["K", "2a", 0, 0, 0], ["K", "4e", 0.5, 0.2477, 0.247], ["Tl", "2a", 0, 0, 0.5114], ["F", "2b", 0.5, 0, 0.4943], ["F", "2b", 0.5, 0, 0.9939], ["F", "4d", 0, 0.228, 0.2675]], "relaxed_in": "r²SCAN", "starting_structure": "a calculated one from the Open Quantum Materials Database"}, "ground_state": {"method": "r²SCAN", "program": "our DFT code", "energy_above_hull_meV_per_atom": 17, "magnetic_order": "none"}, "notes_on_the_results": {"notes": ["The remaining notes are on the crystal's structure and ground state.", "The crystal's relaxation began in space group Pm with 8 atoms in the primitive cell, and ended within 0.03 Å of the higher symmetry of space group Amm2."]}, "run_times": {"this_property": ["Our DFT code, r²SCAN single point with Bader charges (8 atoms, 250 k-points): 30 s on 4 vCPUs (Intel Xeon)."]}}